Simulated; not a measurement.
{"film": "amorphous In–Ga oxide (In:Ga = 1:2)", "defect": "an oxygen vacancy", "method": "Plane-wave PAW DFT in VASP 6.6.1, with the potentials In_d, Ga_d_GW, Zn, O and H, at 450 eV, in a periodic amorphous cell of about 72 metal atoms, made self-consistent at the one k-point (¼, ¼, ¼). Each run begins with a rough one in PBEsol, which in a charged cell gives a BRMIX warning, as it starts from neutral atoms. Every run is a single point at a structure that r²SCAN relaxed in our DFT code, in a cell that a learned potential had quenched. A defect's structure is a minimum from a search about one site. It needn't be the lowest there, nor its charge the stable one. The cell has one defect for about 100 O, and a uniform background cancels any charge. Its O are matched to the perfect film's by the least movement, which also names any vacant site, and a distance from the defect is from the nearest of that site and its H. r²SCAN and LAK are meta-GGAs, and HSE06 is a screened hybrid. A quadrupole coupling, as NMR sees it, is C_Q = eQV_zz/h, where V_zz is the largest principal value in size of the electric field gradient at the nucleus, with the atoms at rest and no spin. η is that tensor's asymmetry, from 0 to 1, and near 1 the sign of C_Q means little. Q is 2.85783 for ²H, −25.58 for ¹⁷O, 772 for ¹¹⁵In, 107 for ⁷¹Ga and 122 for ⁶⁷Zn, in mb (Pyykkö, Mol. Phys. 116, 1328, 2018), the last good to 8%. The cores are frozen, so their polarisation is left out. The atoms described are any H, any hydroxyl's O, the nearest metal to any H on metal and, where electrons are trapped, the nearby metal or pair of metals whose spheres gain most s electrons in r²SCAN. Beside an H, those must also match the metals that hold the electrons in our DFT code. If that leaves no O or no metal, the most changed one is added, which is that within 4 Å whose 1s level the defect moves most, up or down. In, Ga and Zn count as bonded to O within 2.65, 2.35 and 2.5 Å, and to H within 2.45, 2.2 and 2.25, and H to O within 1.3.", "film's_making": "The film is modelled by 8 cubic, periodic and stoichiometric cells of 180 atoms, with no surface and no hydrogen of their own. A learned potential cooled each from a melt, at 10 K/ps from 1,900 to 700 K, at no pressure. r²SCAN relaxed the cells to zero pressure, though a cube keeps a shear stress of about 1 GPa, and aged them: it put a vacancy (neutral, and +2) or a proton at each O, or a hydride beside each metal atom, relaxed, undid that and relaxed again, and kept any form that was over 0.04 eV lower with no O–O or metal–metal bond. A wider search can still find lower ones. A sputtered or ALD film isn't made so, and its structure may differ.", "known_errors": "Against PySCF's r²SCAN with all electrons in 11 small molecules, the gradients at In, Ga and Zn were on average 10 to 12% too small with the usual potentials, and 2 to 4% with semicore ones, which free the next s and p shells. With either they were about 4% too small at O, and 3% too large at H. In four cells of amorphous InGaZnO₄, semicore potentials raised In's by 10%, Ga's by 9% and Zn's by 4%. No value here is corrected for that. In five defects' cells with the usual potentials, a cutoff of 600 eV or four k-points moved an element's in r²SCAN by under 1% on average. No larger cell was tried, and no second code has repeated a film.", "lab_check": "Against seven measured couplings of Zn, Ga and O in crystalline oxides and hydroxides, r²SCAN's median miss was 20%, which misses our bar of 15%, LAK's 20% and HSE06's 18%. r²SCAN's were 20 to 26% too small at three Ga, 43% at the one Zn, and up to 17% too large at three O. With semicore potentials, which we tried afterwards, its median miss was 18%. We found none at In or H, or in a film.", "series": "Quadrupole couplings: oxygen vacancies in amorphous In–Ga oxide (In:Ga = 1:2)", "cell": {"name": "cell 7, site 124", "atoms_with_no_defect": "In24 Ga48 O108", "side_Å": 13.11, "film's_density_g/cm³": 5.82}, "charge": "+2", "metals_about_the_vacant_site_in_the_perfect_film": "In2Ga", "atoms_within_4_Å_of_the_defect_or_described_below,_by_their_numbers_in_this_cell,_xyz_in_Å": "the vacant site: 0.00 0.00 0.00; O 102: 0.76 0.97 0.95; Ga 58: 1.53 -0.74 1.08; In 19: 0.37 1.71 -1.23; O 83: -2.34 0.29 0.10; In 11: -1.25 1.51 1.53; O 110: -0.03 -1.78 1.84; O 116: 1.44 0.07 -2.16; O 111: 1.79 -2.14 -0.09; O 72: -0.69 -2.69 -0.93; In 0: 0.82 -1.96 -2.12; O 112: -0.84 2.93 0.05; O 152: 3.07 0.33 0.08; In 16: -2.57 -1.80 -0.60; Ga 25: 0.23 -3.22 0.67; Ga 36: 2.50 2.10 0.82; Ga 59: -1.70 -1.43 2.60; O 172: -0.84 1.65 -2.95; O 104: 2.15 2.74 -0.89; O 149: -2.22 0.29 2.88; Ga 61: 3.30 0.12 -1.77; O 82: 2.58 -0.81 2.60; O 173: -2.73 -2.39 1.46; O 85: -3.09 -0.84 -2.37", "about_this_form": ["A wider search in r²SCAN has since found a lower form at this site and charge."], "nuclei": [{"nucleus": "¹⁷O of atom 102", "is": "the most changed O within 4 Å", "neighbours_(and_how_many_O_each_metal_has)": "Ga at 1.88 Å (5 O), Ga at 2.08 Å (5 O), In at 2.17 Å (5 O), In at 2.34 Å (5 O)", "from_the_defect_Å": 1.56, "in_the_perfect_film": "Ga at 1.94 Å (5 O), Ga at 2.03 Å (6 O), In at 2.16 Å (5 O), In at 2.36 Å (6 O)", "moved_from_there_Å": 1.18, "in_the_perfect_film_in_r²SCAN": {"C_Q_MHz": -2.31, "η": 0.93}, "C_Q_MHz": {"r²SCAN": 1.65, "LAK": 1.49, "HSE06": 1.76}, "η": {"r²SCAN": 0.1, "LAK": 0.23, "HSE06": 0.07}}, {"nucleus": "¹¹⁵In of atom 19", "is": "the most changed metal within 4 Å", "neighbours": "O at 2.08, 2.10, 2.14, 2.17 and 2.34 Å; nearest metal Ga at 2.98 Å", "from_the_defect_Å": 2.14, "in_the_perfect_film": "O at 2.09, 2.09, 2.10, 2.19 and 2.20 Å; nearest metal Ga at 3.12 Å", "moved_from_there_Å": 0.18, "in_the_perfect_film_in_r²SCAN": {"C_Q_MHz": -56, "η": 0.75}, "C_Q_MHz": {"r²SCAN": 310, "LAK": 305, "HSE06": 326}, "η": {"r²SCAN": 0.24, "LAK": 0.24, "HSE06": 0.24}}], "other_atoms_within_4_Å": {"columns": "the atom (and its neighbours), its distance from the defect in Å, C_Q in MHz in the perfect film in r²SCAN, the same here in r²SCAN, LAK and HSE06, and η here in r²SCAN", "rows": ["Ga 58 (5 O, was 6 O) 2.01 19.3 16.8 17.2 -17.5 0.99", "O 83 (In2Ga) 2.36 5.39 5.74 5.42 5.93 0.25", "In 11 (5 O, was 6 O) 2.49 250 348 342 366 0.47", "O 110 (Ga3) 2.56 4.40 5.19 4.89 5.38 0.46", "O 116 (In2Ga) 2.60 4.35 4.52 4.26 4.70 0.44", "O 111 (In2Ga2) 2.80 1.43 -2.38 -2.28 -2.43 0.77", "O 72 (In3Ga) 2.93 2.20 2.98 2.76 3.15 0.09", "In 0 (5 O) 3.00 -132 -123 -121 -130 0.66", "O 112 (In2Ga) 3.05 5.60 6.09 5.68 6.32 0.55", "O 152 (InGa3) 3.09 -3.37 -3.30 -3.21 -3.36 0.60", "In 16 (6 O, was 5 O) 3.20 302 179 176 188 0.54", "Ga 25 (5 O) 3.30 11.5 16.0 16.0 16.4 0.54", "Ga 36 (5 O) 3.36 11.3 25.2 25.3 25.9 0.38", "Ga 59 (4 O) 3.42 17.5 14.9 14.8 -15.5 0.98", "O 172 (InGa2) 3.48 6.14 6.22 5.71 6.51 0.27", "O 104 (In2Ga) 3.59 5.54 5.21 4.92 5.42 0.25", "O 149 (InGa2) 3.65 7.08 6.89 6.52 7.06 0.22", "Ga 61 (4 O) 3.75 16.0 -17.7 -17.6 -18.1 0.91", "O 82 (In3Ga) 3.75 3.97 5.20 4.92 5.37 0.91", "O 173 (InGa2) 3.91 4.29 3.92 3.61 4.08 0.49", "O 85 (In2Ga) 3.99 4.95 4.98 4.55 5.25 0.65"]}, "run_times": ["r²SCAN ground state, with core levels and field gradients, in VASP, 2 runs (179 to 180 atoms): 542 to 566 s each on 16 vCPUs (Intel Xeon).", "LAK ground state, with core levels and field gradients, in VASP (179 atoms): 742 s on 16 vCPUs (Intel Xeon).", "HSE06 ground state, with core levels and field gradients, in VASP (179 atoms): 4,140 s on 16 vCPUs (AMD EPYC)."]}